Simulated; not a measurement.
{"formula": "Pb2Se5", "space_group": "P1", "property": "surface energy and band edges", "of": {"face": "(0 0 1)", "terminations": ["Se, with Pb at 1.35 Å beneath it as cut", "PbSe, with Se at 0.63 Å beneath it as cut"]}, "method": {"name": "r²SCAN+rVV10 on a slab", "program": "dft"}, "notes": ["The slab's two sides differ, so its energy and stress are their means, and any pair of numbers is in the order of the terminations.", "The slab is bare and stoichiometric. A learned potential (PET-OMat) chose its cut.", "The values leave out spin–orbit coupling.", "The remaining notes are on the crystal's structure and ground state.", "The ground state's two gaps alone don't show whether spin–orbit coupling has inverted the bands.", "Without spin–orbit coupling, the gap in r²SCAN+rVV10 of a compound of Pb, Bi or Po can be far wider than the real one, as it is in PbTe and Bi₂Te₃."], "caution": "Some of these results are doubtful; see the notes after them.", "structure": {"cell": {"a": 5.412, "b": 6.06, "c": 6.213, "alpha": 95.35, "beta": 94.67, "gamma": 106.42}, "sites": [["Pb", "1a", 0, 0, 0], ["Pb", "1a", 0.2205, 0.483, 0.4666], ["Se", "1a", -0.0156, -0.0627, 0.4948], ["Se", "1a", 0.1411, 0.5626, 0.99], ["Se", "1a", 0.5566, 0.5569, 0.8929], ["Se", "1a", 0.5732, 0.246, 0.2475], ["Se", "1a", 0.5778, 1.0054, 0.5402]], "relaxed_in": "r²SCAN+rVV10", "starting_structure": "a calculated one from the Alexandria database", "slab": {"atoms": 28, "thickness_A": 24.6, "surface_cell": {"a": 5.41, "b": 6.06, "gamma": 106.4}}}, "values": {"mean_surface_energy_J_per_m2": null, "ionisation_energy_eV": null, "electron_affinity_eV": null}, "ground_state": {"method": "r²SCAN+rVV10", "program": "dft", "energy_above_hull_meV_per_atom": 88, "magnetic_order": "none"}, "notes_on_the_results": {"notes": ["As cut, the slab seems to have an electric field inside, from a polar cut or from charge that passes between its sides, and it wasn't relaxed. Another termination of this face needn't have one. Such a field tilts a slab's levels, and makes its energy depend on its thickness. So its figures are unreliable, and none is given as a value.", "The cut breaks 9.5 Pb–Se (3.06 to 3.22 Å) bonds per nm², besides 3.2 Pb–Se (3.47 Å) contacts, for the two new faces together.", "The remaining notes are on the crystal's structure and ground state.", "The crystal's relaxation moved far from the starting structure."], "on_the_method": {"known_error": "None applies, since it gives no value."}}, "run_times": {"this_property": ["The learned potential PET-OMat, first guess at the structure, which DFT may not use (7 atoms): 11 s on 4 vCPUs (AMD EPYC).", "The learned potential PET-OMat, screening and relaxations of candidate slabs, 5 runs (at most 128 atoms): from 52 s (1 face) to 2.4 min (12 faces) on 16 vCPUs, summing to 6.3 min.", "r²SCAN+rVV10 single point, 30 runs: from 5 s (7 atoms, 180 k-points) to 5.5 min (84 atoms, 10 k-points, cell with vacuum) on 16 vCPUs, summing to 36 min.", "r²SCAN+rVV10 single point, 5 runs: from 11 s (7 atoms, 180 k-points) to 25 s (7 atoms, 990 k-points) on 16 vCPUs, summing to 86 s.", "r²SCAN+rVV10 single point (7 atoms, 1,080 k-points): 85 s on 4 vCPUs (AMD EPYC 9R45).", "r²SCAN+rVV10 relaxation in a fixed cell (28 atoms, 12 k-points, cell with vacuum, 9 steps): 81 s on 16 vCPUs (Intel Xeon).", "r²SCAN+rVV10 relaxation in a fixed cell, 5 runs (cell with vacuum): from 61 s (21 atoms, 16 k-points, 9 steps) to 5.4 min (84 atoms, 8 k-points, 12 steps) on 16 vCPUs, summing to 13 min.", "HSE06 single point with band energies (7 atoms, 80 k-points, bands at 8 k-points): 53 s on 16 vCPUs (Intel Xeon).", "HSE06 single point with band energies, 2 runs (7 atoms, 80 k-points): 31 s (bands at 14 k-points) and 38 s (bands at 15 k-points) on 16 vCPUs (AMD EPYC).", "r²SCAN+rVV10 single point with band energies, 2 runs (7 atoms, bands at 1 k-point): 18 s (80 k-points) and 23 s (112 k-points) on 4 vCPUs (Intel Xeon).", "r²SCAN+rVV10 single point with band energies (84 atoms, 10 k-points, bands at 11 k-points, cell with vacuum): 7.1 min on 16 vCPUs (Intel Xeon).", "HSE06 single point (21 atoms, 16 k-points, cell with vacuum): 3.2 min on 16 vCPUs (Intel Xeon).", "Together these used 19 vCPU-hours.", "These runs were for 10 cuts of its faces together."]}}